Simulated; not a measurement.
{"formula": "La8Ge5Sb", "space_group": "I-4", "property": "plasma frequency and Fermi velocity", "method": {"name": "r²SCAN", "program": "The DFT code and BoltzTraP2 26.3.1", "known_error": "In our tests on 28 metals, its plasma frequencies missed the measured ones by 13% in the median and were mostly too high, most of all in the magnets Fe and FeSn, at 1.7 and 2.6 times the measured."}, "notes": ["BoltzTraP2 interpolated the bands from 186 irreducible k-points. The sums over the Fermi surface are at 300 K, without spin–orbit coupling. The plasma frequency is Drude's, unscreened. All electrons are taken to have one mean free path λ, which isn't calculated. Correlations that make electrons heavier are left out."], "structure": {"cell": {"a": 9.472, "c": 9.415}, "sites": [["La", "8g", 0.0647, 0.313, 0.9376], ["La", "8g", 0.0689, 0.1737, 0.312], ["Ge", "2a", 0, 0, 0], ["Ge", "8g", 0.1266, 0.2493, 0.6245], ["Sb", "2c", 0, 0.5, 0.25]], "relaxed_in": "r²SCAN", "starting_structure": "a calculated one from the Alexandria database"}, "values": {"plasma_frequency_eV": 1.3, "rms_fermi_velocity_1e5_m_per_s": 1.59, "resistivity_times_mean_free_path_1e-16_ohm_m2": 51.7, "lowest_plasma_frequency_eV": 1.06, "highest_plasma_frequency_eV": 1.69, "resistivity_times_mean_free_path_along_best_axis_1e-16_ohm_m2": 33.7, "resistivity_times_mean_free_path_along_worst_axis_1e-16_ohm_m2": 70.5}, "ground_state": {"method": "r²SCAN", "program": "dft", "energy_above_hull_meV_per_atom": 4, "magnetic_order": "none"}, "notes_on_the_results": {"notes": ["The plasma frequency is 1.06 eV in the ab plane and 1.69 along c, with a root mean square of 1.30. On their own k-mesh, these sums have 0.78 states per eV and atom at the Fermi level.", "The resistivity times λ is 70.5 × 10⁻¹⁶ Ω m² in the ab plane and 33.7 along c, with a harmonic mean of 51.7."]}, "run_times": {"this_property": ["r²SCAN single point with band energies, 5 runs (14 atoms, 108 k-points): from 23 s (bands at 32 k-points) to 84 s (bands at 320 k-points) on 16 vCPUs (AMD EPYC), summing to 4.9 min.", "BoltzTraP2, band interpolation and Boltzmann transport, 3 runs (14 atoms, 9 bands): from 3 s (32 irreducible k-points) to 3 s (186 irreducible k-points) on 4 vCPUs (AMD EPYC), summing to 9 s.", "Together these used 79 vCPU-minutes."]}}